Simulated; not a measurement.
{"formula": "SrRh2As2", "space_group": "I4/mmm", "property": "vacancy", "of": {"defect": "Rh vacancy", "charge": 0}, "method": {"name": "r²SCAN supercell, relaxed in a fixed cell", "program": "dft", "known_error": "In 25 pure metals the vacancy's energy was 0.3 eV from the measured one on average and up to 1.1 eV off; no alloy or metallic compound was checked, and of magnetic compounds only two oxides, whose O vacancies were 0.3 and 0.9 eV too high."}, "notes": ["It is in a supercell of 60 atoms that repeats every 11.4 Å.", "In the compound the chemical potential of Rh is at most its element's, and wherever it is lower, the vacancy costs less by as much.", "The remaining notes are on the crystal's structure and ground state.", "A real form can lie above another if it is made at high pressure or temperature. DFT can also misrank two forms, as r²SCAN puts rutile above anatase, and hcp Co above bcc."], "values": {"formation_energy_with_its_atom_put_in_its_element_eV": 1.03, "the_same_with_no_atom_moved_eV": 1.4, "element_as": "fcc Rh (space group Fm-3m)", "change_of_net_moment_muB": 0.0}, "structure": {"cell": {"a": 4.044, "c": 12.202}, "sites": [["Sr", "2a", 0, 0, 0], ["Rh", "4d", 0, 0.5, 0.25], ["As", "4e", 0, 0, 0.3629]], "relaxed_in": "r²SCAN", "starting_structure": "a calculated one from the Materials Project"}, "ground_state": {"method": "r²SCAN", "program": "dft", "energy_above_hull_meV_per_atom": 8, "magnetic_order": "none"}, "notes_on_the_results": {"notes": ["Relaxing moves the nearest atoms: 4 As by 0.23 Å inwards; 4 Rh by 0.03 Å outwards on average.", "A learned potential (PET-OMat) gave DFT its first guess, and found no other low minimum by pushing the atoms around this vacancy.", "The remaining notes are on the crystal's structure and ground state.", "The crystal lies 8 meV per atom above another structure of this formula, one from our own calculations in space group P2_1/c."]}, "run_times": {"this_property": ["The learned potential PET-OMat, relaxations of a supercell with a vacancy (59 atoms, 1 defect position): 30 s on 16 vCPUs (AMD EPYC).", "r²SCAN relaxation in a fixed cell, 2 runs (16 k-points, 4 steps): 42 s (59 atoms) and 45 s (60 atoms) on 16 vCPUs (AMD EPYC).", "r²SCAN single point, 4 runs (59 atoms): from 26 s (16 k-points) to 2.1 min (5×5×5 k-mesh) on 16 vCPUs (AMD EPYC), summing to 4.5 min.", "r²SCAN single point, 2 runs (5 atoms): 6 s (192 k-points) and 17 s (1,500 k-points) on 4 vCPUs (AMD EPYC).", "Together these used 1.8 vCPU-hours.", "Its runs, timed or not, include those on the perfect crystal, but not any shared ones behind its element's energy."]}}